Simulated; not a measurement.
{"formula": "CaSb2P", "space_group": "P4mm", "property": "electric field gradients and quadrupole couplings", "method": {"name": "r²SCAN+rVV10", "program": "dft", "known_error": "In our tests on 74 crystals, 83 quadrupole couplings of various elements lay typically 10% from the measured ones, and within 25% four times in five, though small ones can be far off."}, "notes": ["The gradients are for atoms at rest. Vzz is the tensor's principal value of largest size. A coupling is the size of eQVzz/h, for the isotope's tabulated quadrupole moment Q (Stone, IAEA, INDC(NDS)-0833, 2021). A site's number counts its element's sites in the structure's order.", "Spin–orbit coupling is left out, which can move the gradients at and beside Sb. In our tests it moved some heavy elements' by next to nothing, and Bi's in Bi₂Se₃ by over half."], "caution": "Some of these results are doubtful; see the notes after them.", "values": {"sites": {"Ca": {"Vzz_1e21_V_per_m2": 3.79, "asymmetry": 0.0, "isotope": "43Ca", "quadrupole_coupling_size_MHz": 3.74, "highest_NQR_line_MHz": 0.801}, "Sb1": {"Vzz_1e21_V_per_m2": -44.2, "asymmetry": 0.0, "Vzz_axis": "along c (towards a neighbouring Ca)", "isotope": "121Sb", "quadrupole_coupling_size_MHz": 580, "highest_NQR_line_MHz": 174}, "Sb2": {"Vzz_1e21_V_per_m2": -14.4, "asymmetry": 0.0, "Vzz_axis": "along c (towards a neighbouring P)", "isotope": "121Sb", "quadrupole_coupling_size_MHz": 189, "highest_NQR_line_MHz": 56.6}, "P": {"Vzz_1e21_V_per_m2": 12.1, "asymmetry": 0.0}}}, "structure": {"cell": {"a": 4.103, "c": 6.628}, "sites": [["Ca", "1a", 0, 0, 0], ["Sb", "1a", 0, 0, 0.4933], ["Sb", "1b", 0.5, 0.5, 0.636], ["P", "1b", 0.5, 0.5, 0.0056]], "relaxed_in": "r²SCAN+rVV10", "starting_structure": "a calculated one from the Alexandria database"}, "ground_state": {"method": "r²SCAN+rVV10", "program": "dft", "energy_above_hull_meV_per_atom": 96, "magnetic_order": "none"}, "notes_on_the_results": {"notes": ["By Löwdin's projections, Sb1's p orbital along the axis of Vzz holds 1.47 electrons, and the two across it 0.97 each on average; Sb2's p orbital along the axis of Vzz holds 1.00 electrons, and the two across it 1.01 each on average. These counts move charge from anions to cations, so they compare only between sites with like neighbours, and to about 0.03 electron. In our tests such counts followed large changes of a gradient, but not always those of about 10%.", "At Ca and P, a coarser mesh of k-points may change the gradient by up to a quarter, or by 0.04 × 10²¹ V/m² where it is small."]}, "run_times": {"this_property": ["r²SCAN+rVV10 single point with electric field gradients, 2 runs (4 atoms): 13 s (3,528 k-points) and 23 s (8,664 k-points) on 16 vCPUs (Intel Xeon).", "r²SCAN+rVV10 single point (4 atoms, 1,792 k-points): 39 s on 4 vCPUs (Intel Xeon).", "Together these used 12 vCPU-minutes."]}}